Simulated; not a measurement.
{"formula": "FeNi5", "space_group": "Cmmm", "property": "Bader charges", "method": {"name": "r²SCAN, with Bader's analysis of the density", "program": "our DFT code", "known_error": "In our tests on over 100 crystals, our DFT code's and VASP's mean charges of an element differed by 0.01 e in the median, and by about 0.3 e at most, in perchlorates, where our DFT code's match a calculation with all the electrons."}, "notes": ["Sites are numbered by element in the order of the structure's list, and are given only where an element's atoms differ by 0.05 e or more.", "A Bader charge is not an oxidation state: in a salt it's usually smaller, and in an alloy it also counts how the atoms share the space.", "Our own script averages the atoms' charges, and gives any maximum of the density on a bond between two like atoms of a non-metal or metalloid to those atoms.", "Electrons between the atoms, as in an electride, count as an atom's unless the density has a maximum there.", "The remaining notes are on the crystal's structure and ground state.", "r²SCAN puts the magnetic metals Cr, Fe and Co too low in energy beside many of their compounds, so one that has been made can seem unstable, most of all where that element is among its competing phases.", "r²SCAN can give a metal moments that are too large, or that the real one lacks, and can choose the wrong order."], "structure": {"cell": {"a": 3.505, "b": 10.454, "c": 3.514}, "sites": [["Fe", "2a", 0, 0, 0], ["Ni", "2c", 0.5, 0, 0.5], ["Ni", "4i", 0, 0.335, 0], ["Ni", "4j", 0, 0.1676, 0.5]], "relaxed_in": "r²SCAN", "starting_structure": "a calculated one from the Alexandria database"}, "values": {"mean_charges_e": {"Fe": 0.52, "Ni": -0.1}, "charges_of_unlike_sites_e": {"Ni1": -0.15, "Ni2": -0.09, "Ni3": -0.1}, "mean_basin_volumes_Å3": {"Fe": 10.0, "Ni": 10.9}}, "ground_state": {"method": "r²SCAN", "program": "our DFT code", "energy_above_hull_meV_per_atom": 3, "magnetic_order": "ferromagnetic"}, "run_times": {"this_property": ["Our DFT code, r²SCAN single point with Bader charges (6 atoms, 1,344 k-points, spin-polarised): 76 s on 4 vCPUs (AMD EPYC)."]}}